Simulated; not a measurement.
{"formula": "Y7Pd2Zn", "space_group": "P4/mbm", "property": "electric field gradients and quadrupole couplings", "method": {"name": "r²SCAN", "program": "our DFT code", "known_error": "In our tests on 74 crystals, none a known magnet or with a U, 83 quadrupole couplings lay typically 10% from the measured ones, but small ones can be far off, and in four salts with nearly degenerate d orbitals Fe's Mössbauer splittings were mostly 1.6 to 3 times too large."}, "notes": ["The gradients are for atoms at rest. Vzz is the tensor's principal value of largest size. A coupling is the size of eQVzz/h, for the isotope's tabulated quadrupole moment Q (Stone, IAEA, INDC(NDS)-0833, 2021). A site's number counts its element's sites in the structure's order.", "The gradient at Pd is what is left of large parts that cancel. In our repeats of gradients over 0.3 × 10²¹ V/m² that passed our other checks, our DFT code's and VASP's sizes differed by over a quarter at 3 of 36 sites of Pd and 12 of 55 of Pt.", "The gradients are those of the magnetic state, whose order, uneven filling of the orbitals or slight distortion can give a site a gradient or an asymmetry that the structure's symmetry forbids. Where it makes a site's atoms differ, the largest is given. An NQR line leaves out the hyperfine field of that order, which would split it."], "caution": "Some of these results are doubtful; see the notes after them.", "structure": {"cell": {"a": 12.046, "c": 3.709}, "sites": [["Y", "2c", 0, 0.5, 0.5], ["Y", "4g", 0.185, 0.685, 0], ["Y", "8j", 0.0554, 0.1992, 0.5], ["Pd", "4g", 0.3694, 0.8694, 0], ["Zn", "2a", 0, 0, 0]], "relaxed_in": "r²SCAN", "starting_structure": "a guess, made by putting other elements into another crystal's structure, and relaxing or resizing it with learned potentials"}, "values": {"sites": {"Y1": {"Vzz_1e21_V_per_m2": 4.99, "asymmetry": 0.46}, "Y2": {"Vzz_1e21_V_per_m2": 3.27, "asymmetry": 0.73}, "Y3": {"Vzz_1e21_V_per_m2": 4.4, "asymmetry": 0.84}, "Pd": {"Vzz_1e21_V_per_m2": 8.42, "asymmetry": 0.24, "isotope": "105Pd", "quadrupole_coupling_size_MHz": 134, "highest_NQR_line_MHz": 39.9}, "Zn": {"Vzz_1e21_V_per_m2": 0.13, "asymmetry": 0.0, "Vzz_axis": "along c", "isotope": "67Zn", "quadrupole_coupling_size_MHz": 0.374, "highest_NQR_line_MHz": 0.112}}}, "ground_state": {"method": "r²SCAN", "program": "our DFT code", "energy_above_hull_meV_per_atom": 6, "magnetic_order": "ferromagnetic", "kind_of_order_is_decided_in_this_method": false}, "notes_on_the_results": {"notes": ["At Zn, a coarser mesh of k-points changes the gradient by 14%.", "At Y1, Y2, Y3 and Pd, a coarser mesh of k-points may change the gradient by up to a quarter, or by 0.04 × 10²¹ V/m² where it is small.", "Where the asymmetry is near 1, Vzz's sign and axis say little.", "The remaining notes are on the crystal's structure and ground state.", "The magnetic order is undecided, since the lowest states are too close to rank with confidence. DFT often gives a metal weak moments that the real one lacks, so this one's may not be real."]}, "run_times": {"this_property": ["Our DFT code, r²SCAN single point with electric field gradients, 2 runs (20 atoms, spin-polarised): 71 s (162 k-points) and 1.9 min (352 k-points) on 16 vCPUs (AMD EPYC)."]}}